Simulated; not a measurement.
{"formula": "InAlN2", "space_group": "Pmc2_1", "property": "point defect", "of": {"defect": "In on Al's site"}, "method": {"name": "DD-RSH-CAM supercell at one k-point, with the atoms held where r²SCAN left them after a search in PBEsol, and corrected for its size", "program": "VASP 6.6.1, with our DFT code for the band gap and the permittivities, and pydefect 0.10.1 for the correction", "known_error": "This sort of defect wasn't checked systematically, but donors' levels deeper than 0.1 eV were 0.4 eV from measured ones on average, and anion vacancies' 0.2 eV."}, "notes": ["Charges from +2 to −2 were calculated, in a supercell of 64 atoms whose images lie 10.3 Å apart. There, at one mean-value k-point, away from Γ, VASP relaxed 15 defect structures with PBEsol, and then, with r²SCAN, the best at each charge that the defect held. A relaxation stops, often at its first step in the second functional, once it is predicted to gain under 4 meV more in the first or 8 meV in the second, and that gain is counted. One that runs out of steps may have up to 50 meV left. The size correction (after Kumagai and Oba) uses a static permittivity of 9.6 to 11.0 by axis.", "An electron that might trap itself beside it wasn't sought. Only the nearest neighbours are listed, so longer bonds may be left out.", "The remaining notes are on the crystal's structure and ground state.", "The gap in r²SCAN is typically 20 to 30% too narrow, by our tests."], "structure": {"cell": {"a": 3.294, "b": 5.771, "c": 5.372}, "sites": [["In", "2a", 0, 0.176, 0], ["Al", "2b", 0.5, 0.3394, 0.4984], ["N", "2a", 0, 0.1893, 0.5937], ["N", "2b", 0.5, 0.3659, 0.1484]], "relaxed_in": "r²SCAN", "starting_structure": "an ordered model of a disordered alloy, made by putting other elements into a structure from the Materials Project or the Crystallography Open Database and relaxing it with the learned potential PET-OMat"}, "values": {"host_band_gap_eV": 2.89, "stable_charges": [0], "transition_levels": []}, "ground_state": {"method": "r²SCAN", "program": "our DFT code", "energy_above_hull_meV_per_atom": 39, "magnetic_order": "none"}, "notes_on_the_results": {"notes": ["VASP then ran DD-RSH-CAM on one of the defect's structures and on the perfect cell, with the atoms held. Those are the states that were stable in r²SCAN or might become so, and the hybrid hasn't tested any other charge. The valence-band top is the perfect cell's highest level, moved by r²SCAN's step from its k-point to the true top, and the gap of 2.9 eV is DD-RSH-CAM's by our DFT code. DD-RSH-CAM's share of exact exchange falls from 100% at short range to 18% at long range, which is the inverse of the crystal's electronic permittivity, and is half way between at 0.4 Å.", "The defect is neutral at every Fermi level, with no level found in the gap. No positive state was found to be stable in the gap. No negative state was found to be stable in the gap.", "Counting from the valence-band top, the study from r²SCAN's energies, in HSE06's gap of 2.5 eV, has no level in the gap.", "At a charge of 0, it has 4 N at 2.10 to 2.14 Å, where Al had 4 N at 1.88 to 1.93 Å.", "The remaining notes are on the crystal's structure and ground state.", "Another structure of this formula, one from the Materials Project in space group Pna2_1, lies 26 meV per atom below the crystal."]}, "run_times": {"this_property": ["Our DFT code, r²SCAN DFPT permittivity and Born charges with their ground state (8 atoms, 144 k-points, further k-points of its own for the field's response): 15 s on 16 vCPUs (AMD EPYC).", "Our DFT code, RPA@r²SCAN dielectric matrix at one q-point with its ground state (8 atoms, 4 k-points, 917 empty bands, 150 eV screening cutoff): 14 s on 16 vCPUs (AMD EPYC).", "Our DFT code, DD-RSH-CAM single point (8 atoms, 108 k-points): 25 s on 16 vCPUs (AMD EPYC).", "Our DFT code, DD-RSH-CAM's screened stand-in single point with band energies (8 atoms, 108 k-points, bands at 2 k-points): 31 s on 16 vCPUs (AMD EPYC).", "Our DFT code, r²SCAN single point (8 atoms, 90 k-points): 6 s on 4 vCPUs (AMD EPYC).", "Our DFT code, HSE06 single point with band energies (8 atoms, 108 k-points, bands at 2 k-points): 31 s on 16 vCPUs (AMD EPYC).", "Our DFT code, r²SCAN single point with band energies (8 atoms, 250 k-points, bands at 4 k-points): 8 s on 4 vCPUs (AMD EPYC).", "Our DFT code, r²SCAN DFPT Γ-point phonons, permittivity and Born charges with their ground state (8 atoms, 144 k-points, further k-points of its own for the field's response): 22 s on 16 vCPUs (AMD EPYC).", "pydefect, finite-size charge corrections, 17 runs: 2 to 3 s each on 4 vCPUs (AMD EPYC), summing to 40 s.", "Its runs, timed or not, include those on the perfect crystal, and the semilocal search for the defect's structures."]}}